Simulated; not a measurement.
{"material": "amorphous Ta₀.₉Sc₀.₁O₂.₄ on monolayer WS₂", "family": "amorphous insulators on monolayer channels", "design": {"channel": "WS2", "host": "Ta", "guest": "Sc", "share": 0.1, "nitrogen": 0}, "what": "one periodic stack of amorphous Ta₀.₉Sc₀.₁O₂.₄ and monolayer WS₂, with two interfaces", "formula": "Sc3Ta29W12H8O81S24", "method": "A stack is periodic, with one perfect trigonal prismatic sheet of 12 formula units between the two faces of a film of the insulator. The film was melted and quenched alone by the learned potential PET-MAD, with every mass set to 25 u, and four hydrogens on each face, which extra anions balance (two H₂O in an oxide). Restraints kept it within 21 Å, the anions apart, and each hydrogen on an anion near its face. That potential, with D3's dispersion, laid the sheet on the film and set the stack's height. Then r²SCAN+rVV10 relaxed its atoms for up to about eight steps at Γ, and r²SCAN at one other k-point lined up the sheet and the film's middle by the potentials at their atoms. The insulator's edges are medians over 6 cells of the glass alone, which PET-MAD quenched and r²SCAN relaxed. They are from PBE0 with 1/ε∞ of exact exchange, in one snapshot of PET-MAD's zero-point and 300 K vibrations. The sheet is cut from the 2H crystal, as r²SCAN+rVV10 relaxes that. Its edges are the free sheet's in HSE06, each moved as spin–orbit coupling moves r²SCAN's. The code is our DFT code, but for the crystal, the spin–orbit shifts and the glass's ε∞, which are VASP's.", "check_against_measurements": {"summary": "This method failed its check, against 20 barriers for holes by photoemission on MoS₂ and WS₂ of one or more layers. A change of insulator was 1.31 eV off (root mean square), where 0.5 was allowed and predicting no change gives 1.28. The values were 1.0 eV off, and the worst, one each of TiO₂ and ZnO, 2.5 eV. Three changes of channel on silica were 0.95 eV off, against 0.57. Six conduction edges by internal photoemission were from 0.4 eV too low to 1.4 eV too high. These figures are from before hydrogen was tethered to the anions in the melt. The channel's gap, which the barrier for electrons subtracts, is unchecked, as are the density, the permittivity and the bonds.", "properties": {}}, "caveats": ["The barriers rest on the dipoles of the film's faces, which the potential and the assumed amount of hydrogen set, and the standard errors leave that out. The potential feels no long-range field, and nothing keeps a film unpolarised. So a stack's barriers are for the film's middle, between faces whose own can differ by 2 eV. An insulator that is grown on a sheet may meet it quite differently, and its screening of the sheet's gap isn't included.", "A stack has a gap if r²SCAN gives it over 0.3 eV at its one k-point. The others are averaged in, and the mean is unsound if they are the majority.", "By our own rule, a cell is partly crystallised if its cations' strongest Bragg peak is over half a perfect crystal's. Glassy ones have 0.15 to 0.4 of it, and some lie between.", "The hybrid's gaps of these glasses can miss those of real films by about 2 eV either way. Silica's is 9.9 eV against a measured 8.9 (Afanas'ev and Stesmans, 2000).", "The quick quench leaves defects in some films, such as molecules of water, or silicon with under four anions."], "this_stack": {"electron_barrier_ev": 1.233, "hole_barrier_ev": 2.251, "r2scan_gap_at_one_k_point_ev": 2.458}, "mean_of_all_stacks": {"electron_barrier_ev": 0.782, "hole_barrier_ev": 2.702, "percent_with_a_gap": 100.0}, "partly_crystallised": false, "strongest_bragg_peak_of_the_cations": 0.203, "closest_pair_across_without_hydrogen": {"atoms": "S–Sc", "angstrom": 3.05}, "hydrogens_on_no_anion": 0, "oxygens_with_two_or_more_hydrogens": 0, "quench_ps": 13.8, "structure_from_learned_potential": {"lattice_angstrom": [[10.97, 0.0, 0.0], [-5.485, 9.5, 0.0], [0.0, 0.0, 26.496]], "sites_fractional": [["W", 0.1556, 0.6572, 0.0575], ["S", 0.822, 0.3233, 0.9985], ["S", 0.8226, 0.3258, 0.1164], ["W", 0.3206, 0.9902, 0.0588], ["S", 0.9892, 0.6579, 0.9982], ["S", 0.9865, 0.6558, 0.1153], ["W", 0.1553, 0.1575, 0.0578], ["S", 0.823, 0.8253, 0.9982], ["S", 0.8223, 0.8246, 0.1163], ["W", 0.3218, 0.4905, 0.0578], ["S", 0.9892, 0.1579, 0.9985], ["S", 0.9886, 0.1578, 0.1167], ["W", 0.489, 0.8252, 0.0579], ["S", 0.1558, 0.4912, 0.9986], ["S", 0.1557, 0.4914, 0.1166], ["W", 0.489, 0.3252, 0.0581], ["S", 0.1564, 0.9912, 0.9989], ["S", 0.1538, 0.9903, 0.1169], ["W", 0.6565, 0.6589, 0.057], ["S", 0.3228, 0.3243, 0.9989], ["S", 0.3225, 0.3249, 0.1168], ["W", 0.8221, 0.9913, 0.0575], ["S", 0.4884, 0.6579, 0.999], ["S", 0.4893, 0.658, 0.1163], ["W", 0.6562, 0.1575, 0.058], ["S", 0.3223, 0.8261, 0.9995], ["S", 0.3212, 0.8232, 0.1169], ["W", 0.8213, 0.4901, 0.0567], ["S", 0.4872, 0.1561, 0.0004], ["S", 0.4894, 0.1585, 0.117], ["W", 0.9884, 0.8247, 0.0573], ["S", 0.6546, 0.4902, 0.9982], ["S", 0.657, 0.4938, 0.1157], ["W", 0.9891, 0.3242, 0.0576], ["S", 0.655, 0.9912, 0.9989], ["S", 0.6555, 0.9912, 0.1168], ["O", 0.6197, 0.82, 0.853], ["O", 0.3784, 0.6754, 0.592], ["O", 0.3855, 0.1443, 0.4928], ["Ta", 0.1155, 0.8075, 0.3896], ["O", 0.5888, 0.0028, 0.6881], ["O", 0.4311, 0.2135, 0.3798], ["O", 0.7256, 0.261, 0.7279], ["Ta", 0.938, 0.6739, 0.7078], ["O", 0.8175, 0.339, 0.8227], ["O", 0.9727, 0.045, 0.5657], ["O", 0.3313, 0.3512, 0.5871], ["Ta", 0.8557, 0.223, 0.4242], ["O", 0.4026, 0.7216, 0.787], ["O", 0.107, 0.7465, 0.4597], ["O", 0.1551, 0.8835, 0.3196], ["O", 0.6203, 0.6481, 0.5804], ["Sc", 0.3215, 0.7807, 0.4637], ["Ta", 0.8048, 0.7542, 0.3297], ["O", 0.905, 0.6991, 0.3703], ["Ta", 0.8793, 0.4186, 0.7575], ["O", 0.9243, 0.9458, 0.3205], ["O", 0.1374, 0.4809, 0.6331], ["O", 0.6467, 0.7385, 0.3605], ["O", 0.0361, 0.8423, 0.7568], ["Ta", 0.3745, 0.2929, 0.3324], ["O", 0.629, 0.2876, 0.8998], ["O", 0.8547, 0.6365, 0.4854], ["O", 0.9532, 0.3322, 0.3598], ["O", 0.9155, 0.5048, 0.6849], ["O", 0.4606, 0.7712, 0.4177], ["O", 0.1951, 0.086, 0.6382], ["O", 0.6803, 0.2039, 0.4196], ["Ta", 0.0666, 0.4923, 0.3218], ["Ta", 0.5276, 0.117, 0.7315], ["O", 0.837, 0.0577, 0.3904], ["Ta", 0.4155, 0.3083, 0.5321], ["O", 0.0065, 0.5605, 0.5586], ["O", 0.601, 0.4439, 0.5227], ["O", 0.1894, 0.4335, 0.2927], ["O", 0.3085, 0.3408, 0.4854], ["Ta", 0.4846, 0.622, 0.4038], ["O", 0.6838, 0.9678, 0.5984], ["O", 0.1193, 0.3795, 0.5403], ["Ta", 0.0235, 0.721, 0.5272], ["O", 0.3423, 0.9827, 0.2269], ["O", 0.933, 0.4868, 0.2787], ["O", 0.8945, 0.1789, 0.6583], ["Ta", 0.1709, 0.3976, 0.4673], ["O", 0.7657, 0.658, 0.6878], ["Ta", 0.3518, 0.9935, 0.5492], ["O", 0.4328, 0.266, 0.269], ["O", 0.4571, 0.9667, 0.4963], ["Ta", 0.8005, 0.0053, 0.5412], ["O", 0.3459, 0.9502, 0.736], ["O", 0.5134, 0.0074, 0.8879], ["O", 0.4486, 0.2051, 0.6958], ["Ta", 0.0186, 0.0762, 0.379], ["O", 0.409, 0.1716, 0.5844], ["O", 0.7417, 0.843, 0.5043], ["O", 0.2344, 0.7711, 0.5411], ["O", 0.283, 0.4913, 0.4086], ["Ta", 0.0711, 0.9133, 0.8208], ["O", 0.1203, 0.6402, 0.3697], ["O", 0.0336, 0.7836, 0.8737], ["Ta", 0.0673, 0.3328, 0.6788], ["O", 0.6008, 0.0073, 0.7975], ["O", 0.579, 0.6083, 0.4591], ["Sc", 0.8399, 0.5559, 0.2334], ["O", 0.2379, 0.084, 0.8255], ["O", 0.797, 0.1188, 0.8637], ["O", 0.0247, 0.7435, 0.2216], ["Ta", 0.2755, 0.7604, 0.7547], ["Ta", 0.7606, 0.9743, 0.8204], ["O", 0.0275, 0.367, 0.7434], ["Ta", 0.0354, 0.9377, 0.6133], ["O", 0.802, 0.9929, 0.7472], ["O", 0.3508, 0.695, 0.8996], ["Ta", 0.1888, 0.8234, 0.2583], ["O", 0.1759, 0.1968, 0.338], ["O", 0.4222, 0.9506, 0.6066], ["O", 0.5207, 0.1835, 0.7994], ["O", 0.8928, 0.931, 0.6565], ["Ta", 0.6026, 0.5835, 0.648], ["O", 0.893, 0.7575, 0.5658], ["O", 0.3125, 0.9176, 0.4056], ["Ta", 0.6493, 0.1791, 0.8486], ["Ta", 0.7637, 0.9866, 0.6785], ["O", 0.2741, 0.594, 0.4954], ["Sc", 0.4728, 0.1043, 0.4318], ["O", 0.047, 0.7947, 0.6516], ["O", 0.6606, 0.376, 0.2192], ["O", 0.5742, 0.4084, 0.6308], ["O", 0.0627, 0.9529, 0.4104], ["O", 0.4652, 0.4799, 0.3487], ["O", 0.9284, 0.9554, 0.8319], ["O", 0.1937, 0.2728, 0.6862], ["O", 0.1474, 0.9313, 0.5499], ["O", 0.8171, 0.1363, 0.4935], ["O", 0.3259, 0.734, 0.6863], ["O", 0.6072, 0.7818, 0.6683], ["Ta", 0.708, 0.651, 0.5171], ["O", 0.8326, 0.5592, 0.7681], ["Ta", 0.4398, 0.8372, 0.8504], ["O", 0.0852, 0.6297, 0.754], ["Ta", 0.3633, 0.2825, 0.6501], ["O", 0.996, 0.396, 0.4547], ["Ta", 0.4652, 0.8207, 0.6385], ["Ta", 0.1849, 0.5612, 0.5651], ["O", 0.2187, 0.6797, 0.2744], ["O", 0.756, 0.6483, 0.2715], ["O", 0.2756, 0.8377, 0.8251], ["O", 0.4273, 0.4775, 0.6792], ["O", 0.0662, 0.2118, 0.4326], ["H", 0.3738, 0.0796, 0.2366], ["H", 0.6507, 0.2965, 0.2005], ["H", 0.2572, 0.5032, 0.2702], ["H", 0.5273, 0.3162, 0.2489], ["H", 0.3971, 0.6586, 0.9207], ["H", 0.3373, 0.1206, 0.8171], ["H", 0.0911, 0.7408, 0.8779], ["H", 0.5572, 0.2432, 0.9254]]}, "structure_after_r2scan": {"lattice_angstrom": [[10.97, 0.0, 0.0], [-5.485, 9.5, 0.0], [0.0, 0.0, 26.496]], "sites_fractional": [["W", 0.1003, 0.6114, 0.0609], ["S", 0.7685, 0.2777, 0.0005], ["S", 0.7668, 0.2773, 0.1186], ["W", 0.2666, 0.945, 0.0604], ["S", 0.9341, 0.6117, 0.0012], ["S", 0.9296, 0.6082, 0.1194], ["W", 0.1004, 0.1115, 0.06], ["S", 0.7682, 0.779, 0.0008], ["S", 0.7667, 0.7781, 0.1196], ["W", 0.2667, 0.4448, 0.0603], ["S", 0.9338, 0.1114, 0.0007], ["S", 0.934, 0.1116, 0.1194], ["W", 0.4336, 0.7788, 0.0602], ["S", 0.1008, 0.4461, 0.0011], ["S", 0.1003, 0.4444, 0.1198], ["W", 0.4337, 0.2792, 0.0594], ["S", 0.1, 0.9444, 0.001], ["S", 0.1004, 0.9457, 0.1195], ["W", 0.6011, 0.6119, 0.0598], ["S", 0.2661, 0.2785, 0.0006], ["S", 0.2674, 0.2782, 0.1192], ["W", 0.7672, 0.9449, 0.0601], ["S", 0.4337, 0.6116, 0.0013], ["S", 0.4343, 0.6118, 0.1193], ["W", 0.6007, 0.1111, 0.0595], ["S", 0.2658, 0.7783, 0.0014], ["S", 0.2675, 0.779, 0.1199], ["W", 0.7653, 0.4433, 0.0594], ["S", 0.433, 0.1109, 0.0007], ["S", 0.435, 0.1136, 0.1186], ["W", 0.9335, 0.7784, 0.0605], ["S", 0.6004, 0.4457, 0.0001], ["S", 0.5995, 0.445, 0.1187], ["W", 0.9344, 0.2782, 0.06], ["S", 0.6005, 0.9439, 0.0006], ["S", 0.6005, 0.9454, 0.1193], ["O", 0.6276, 0.8273, 0.8511], ["O", 0.3935, 0.6904, 0.5908], ["O", 0.4017, 0.1613, 0.4923], ["Ta", 0.1316, 0.8229, 0.3881], ["O", 0.6022, 0.0182, 0.6872], ["O", 0.4495, 0.2312, 0.3793], ["O", 0.7409, 0.2733, 0.7298], ["Ta", 0.953, 0.6779, 0.7054], ["O", 0.83, 0.3526, 0.8256], ["O", 0.9871, 0.0584, 0.5657], ["O", 0.3398, 0.3624, 0.5859], ["Ta", 0.8748, 0.2384, 0.4239], ["O", 0.4132, 0.735, 0.7837], ["O", 0.1253, 0.7655, 0.4588], ["O", 0.1738, 0.8935, 0.3176], ["O", 0.6355, 0.666, 0.5793], ["Sc", 0.3382, 0.7964, 0.4613], ["Ta", 0.8257, 0.7734, 0.3274], ["O", 0.9239, 0.717, 0.3685], ["Ta", 0.8933, 0.428, 0.7606], ["O", 0.944, 0.9651, 0.32], ["O", 0.151, 0.5002, 0.6317], ["O", 0.6649, 0.7525, 0.358], ["O", 0.0531, 0.8475, 0.7552], ["Ta", 0.3939, 0.3093, 0.3311], ["O", 0.6252, 0.2833, 0.9005], ["O", 0.8718, 0.6583, 0.4834], ["O", 0.9785, 0.3449, 0.3595], ["O", 0.9333, 0.509, 0.684], ["O", 0.4778, 0.7892, 0.4146], ["O", 0.2063, 0.0996, 0.6392], ["O", 0.6995, 0.2192, 0.4184], ["Ta", 0.0953, 0.5084, 0.3232], ["Ta", 0.5406, 0.1321, 0.7302], ["O", 0.8553, 0.0721, 0.3912], ["Ta", 0.434, 0.3259, 0.5319], ["O", 0.0212, 0.5755, 0.5557], ["O", 0.6204, 0.4621, 0.5219], ["O", 0.2156, 0.4478, 0.2916], ["O", 0.3333, 0.3646, 0.4847], ["Ta", 0.5031, 0.6403, 0.4017], ["O", 0.6968, 0.9793, 0.598], ["O", 0.1374, 0.3955, 0.5389], ["Ta", 0.0398, 0.7385, 0.5259], ["O", 0.3841, 0.9964, 0.2309], ["O", 0.965, 0.5086, 0.2803], ["O", 0.9052, 0.1938, 0.6573], ["Ta", 0.1898, 0.4147, 0.4661], ["O", 0.7808, 0.6636, 0.6846], ["Ta", 0.3666, 0.0088, 0.5476], ["O", 0.4573, 0.2808, 0.2686], ["O", 0.4725, 0.982, 0.4946], ["Ta", 0.8161, 0.0219, 0.541], ["O", 0.3599, 0.9685, 0.7358], ["O", 0.5238, 0.0124, 0.8869], ["O", 0.4657, 0.2237, 0.694], ["Ta", 0.0388, 0.0939, 0.3785], ["O", 0.4194, 0.185, 0.5838], ["O", 0.7588, 0.8615, 0.5034], ["O", 0.2501, 0.7887, 0.5408], ["O", 0.2991, 0.5092, 0.4065], ["Ta", 0.0821, 0.9182, 0.8193], ["O", 0.1392, 0.6551, 0.3714], ["O", 0.0388, 0.7842, 0.8708], ["Ta", 0.0755, 0.3519, 0.6781], ["O", 0.6108, 0.0177, 0.7972], ["O", 0.5938, 0.627, 0.4583], ["Sc", 0.8752, 0.5785, 0.2329], ["O", 0.2463, 0.0907, 0.8258], ["O", 0.807, 0.126, 0.8625], ["O", 0.0655, 0.7561, 0.2184], ["Ta", 0.2867, 0.7761, 0.7535], ["Ta", 0.7719, 0.9814, 0.8194], ["O", 0.0387, 0.3749, 0.7447], ["Ta", 0.0477, 0.9505, 0.6135], ["O", 0.8122, 0.0053, 0.7463], ["O", 0.3548, 0.7001, 0.8968], ["Ta", 0.2229, 0.8373, 0.2586], ["O", 0.1956, 0.2122, 0.337], ["O", 0.4427, 0.9701, 0.6042], ["O", 0.5347, 0.1965, 0.7986], ["O", 0.9029, 0.9412, 0.6559], ["Ta", 0.6157, 0.5995, 0.647], ["O", 0.9076, 0.7718, 0.5654], ["O", 0.3293, 0.9355, 0.4042], ["Ta", 0.6588, 0.1854, 0.8482], ["Ta", 0.7773, 0.0024, 0.6776], ["O", 0.29, 0.6115, 0.4942], ["Sc", 0.4906, 0.1212, 0.4307], ["O", 0.0604, 0.8053, 0.6504], ["O", 0.6988, 0.3934, 0.2229], ["O", 0.5824, 0.4241, 0.6263], ["O", 0.0822, 0.97, 0.4095], ["O", 0.4833, 0.4952, 0.3482], ["O", 0.9374, 0.9595, 0.8289], ["O", 0.2022, 0.2924, 0.683], ["O", 0.1616, 0.9471, 0.5501], ["O", 0.835, 0.1541, 0.4934], ["O", 0.3379, 0.7564, 0.684], ["O", 0.6184, 0.7947, 0.668], ["Ta", 0.7238, 0.6686, 0.5159], ["O", 0.8452, 0.5692, 0.7662], ["Ta", 0.4503, 0.8443, 0.8492], ["O", 0.0983, 0.6363, 0.753], ["Ta", 0.3741, 0.2979, 0.6488], ["O", 0.0152, 0.4135, 0.4537], ["Ta", 0.4801, 0.8371, 0.6367], ["Ta", 0.1992, 0.5766, 0.5638], ["O", 0.253, 0.6967, 0.2786], ["O", 0.791, 0.6772, 0.2674], ["O", 0.2863, 0.8491, 0.8237], ["O", 0.4419, 0.4914, 0.6794], ["O", 0.0872, 0.2277, 0.4332], ["H", 0.4133, 0.0938, 0.2393], ["H", 0.7016, 0.3087, 0.2161], ["H", 0.2812, 0.521, 0.2694], ["H", 0.5522, 0.3308, 0.2505], ["H", 0.3846, 0.6458, 0.9165], ["H", 0.3455, 0.13, 0.8167], ["H", 0.0985, 0.746, 0.8793], ["H", 0.5432, 0.234, 0.9216]]}, "definitions": "The barrier for holes is the channel's valence edge less the insulator's, and that for electrons is the insulator's conduction edge less the channel's. By our own rule, the glass's valence edge passes over one filled level for every 20 anions, which in oxides usually puts it 0.2 to 0.7 eV under the highest, and with nitrogen can put it further. Its conduction edge passes over up to as many empty levels that are spread over fewer than ten atoms.", "run_times": ["r²SCAN and HSE06 on the channel in our DFT code, 2 runs (3 to 12 atoms): 22 to 28 s each on 16 vCPUs (AMD EPYC, Intel Xeon).", "melt, quench and vibrations of the glass with PET-MAD, 6 runs (102 atoms): 1,667 to 2,326 s each on 4 vCPUs (AMD EPYC).", "r²SCAN relaxation of the glass in our DFT code, 6 runs (102 atoms): 134 to 610 s each on 16 vCPUs (AMD EPYC, Intel Xeon).", "levels of the glass in our DFT code, once with HSE06 and twice with dielectric-dependent PBE0, 6 runs (102 atoms): 219 to 523 s each on 16 vCPUs (AMD EPYC, Intel Xeon).", "melt and quench of the film with PET-MAD, 16 runs (121 atoms): 1,872 to 2,459 s each on 4 vCPUs (AMD EPYC).", "relaxation of the sheet on the film with PET-MAD and D3, 16 runs (157 atoms): 323 to 616 s each on 4 vCPUs (AMD EPYC).", "r²SCAN+rVV10 relaxation of the stack in our DFT code, 16 runs (157 atoms): 62 to 310 s each on 16 vCPUs (AMD EPYC, Intel Xeon)."]}